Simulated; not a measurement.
{"formula": "C8H18Cl2Cu2S2", "space_group": "P2_1/c", "property": "band gap", "method": {"name": "HSE06, without phonons or spin–orbit coupling, but for the values that name the coupling", "program": "dft"}, "notes": ["HSE06's band edges were sought on its k-mesh, at points where the ground state's bands lie at or near their edges, and where its own levels pointed to a narrower gap. So a place that symmetry doesn't fix is usually taken from those bands, and is only rough.", "Coordinates of k are in the reciprocal axes of the conventional cell.", "The remaining notes are on the crystal's structure and ground state.", "r²SCAN binds monovalent Cu in halides too weakly against divalent Cu and the metal, by 0.3 to 0.5 eV for each Cu atom in our tests against measurement. So it makes the real CuCl, CuBr and CuI unstable, and halides with less Cu too stable."], "values": {"band_gap_eV": 4.73, "gap_type": "indirect", "valence_top_at": "zone-boundary point k = (0.5, 0, 0)", "conduction_bottom_at": "near k = (0.17, 0, 0.3)", "least_direct_gap_eV": 4.77, "least_direct_gap_at": "zone-boundary point k = (0.5, 0, 0)", "band_gap_with_spin_orbit_eV": 4.72}, "structure": {"cell": {"a": 8.848, "b": 6.625, "c": 11.463, "beta": 117.24}, "sites": [["Cu", "4e", 0.0118, 0.0306, 0.1492], ["C", "4e", 0.2356, 0.6263, 0.2216], ["C", "4e", 0.2901, 0.6424, 0.9447], ["C", "4e", 0.3483, 0.0376, 0.8104], ["C", "4e", 0.4407, 0.5502, 0.9348], ["H", "4e", 0.1352, 0.5641, 0.1309], ["H", "4e", 0.2285, 0.5298, 0.9784], ["H", "4e", 0.2755, 0.1411, 0.8394], ["H", "4e", 0.3057, 0.7375, 0.1952], ["H", "4e", 0.3279, 0.7297, 0.5122], ["H", "4e", 0.4026, 0.1235, 0.7574], ["H", "4e", 0.3968, 0.0603, 0.3551], ["H", "4e", 0.4528, 0.5247, 0.3983], ["H", "4e", 0.5118, 0.6657, 0.9124], ["S", "4e", 0.1186, 0.7316, 0.7903], ["Cl", "4e", 0.1833, 0.1303, 0.0533]], "relaxed_in": "r²SCAN+rVV10", "starting_structure": "a measured one from the Crystallography Open Database"}, "ground_state": {"method": "r²SCAN+rVV10", "program": "dft", "energy_above_hull_meV_per_atom": 32, "band_gap_eV": 3.43, "magnetic_order": "none"}, "notes_on_the_results": {"notes": ["At their nearest, the two edges' k-points lie 0.24 Å⁻¹ apart.", "The gap with spin–orbit coupling is HSE06's, less the 0.01 eV that the coupling takes from the gap in r²SCAN on this structure."], "on_the_method": {"known_error": "In our tests on crystals other than halides to which it gave 4 to 6 eV, HSE06 missed 14 measured band gaps by 0.4 eV on average, nearly always too narrow, and 28 edges of absorption by as much, either way."}}, "run_times": {"this_property": ["HSE06 single point with band energies (64 atoms, 12 k-points, bands at 9 k-points): 62 s on 16 vCPUs (AMD EPYC).", "r²SCAN single point, 2 runs (64 atoms): 12 s (18 k-points) and 18 s (72 k-points) on 16 vCPUs (AMD EPYC).", "r²SCAN single point with band energies, 3 runs (64 atoms, 18 k-points): from 12 s (bands at 10 k-points) to 19 s (bands at 57 k-points) on 16 vCPUs (AMD EPYC), summing to 47 s.", "r²SCAN+SOC single point with band energies (64 atoms, 18 k-points, with a search for the band edges over many further k-points): 35 s on 16 vCPUs (AMD EPYC).", "Together these used 46 vCPU-minutes.", "Of these, the runs added for a study of the band edges with spin–orbit coupling (methods run: r²SCAN, r²SCAN+SOC) used 30 vCPU-minutes.", "A calculation may also rest on runs that weren't added for it."]}}